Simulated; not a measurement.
{"formula": "Ru2IrGa3", "space_group": "P4/mmm", "property": "orbital make-up of the electronic states", "method": {"name": "r²SCAN, with Löwdin's projections of the states", "program": "our DFT code", "known_error": "In our tests on 61 crystals, our DFT code and VASP agreed within 0.05 eV on a centre and 1 point on a share nine times in ten, but another choice of orbitals often changes a share by 10 to 60% of itself, and typically moves a centre by 0.1 eV, or by 0.3 for an early metal's d and 0.7 for a metal's p."}, "notes": ["Our DFT code projects the states on free atoms' orbitals, made orthogonal by Löwdin's method, and our own script averages over energy, so counts and shares are approximate.", "A shell's centre is the mean energy of the middle 80% of its filled states, over all its element's atoms, and its marks are the means around their 10% and 90% points. Its count includes its share of the bonds, so a formally empty shell has one too.", "Energies are from the Fermi level, and states are counted down to −12 eV, or −17 for Ga 4s and Ga 4p. A shell may have gaps between its marks, so its centre is a mean and needn't be a level. Weight in a distant band can pull a mark far out, and the centre too.", "Densities of states are of both spins, and are converged to about 5%, except beside narrow peaks and in dips. Those at the Fermi level are averaged over about 0.1 eV, so beside a steep edge they take in its tail.", "The rest of the states lies in shells that aren't named, such as most elements' outer s, or in no orbital, as between the atoms. Most metals' empty p shells aren't projected on, so their neighbours' counts and shares take in part of that weight.", "These states are calculated without spin–orbit coupling, which would split Ir 5d."], "values": {"filled_shells": {"Ru 4d": {"electrons_per_atom": 7.5, "centre_eV": -2.07, "lower_mark_eV": -5.1, "upper_mark_eV": -0.4}, "Ir 5d": {"electrons_per_atom": 8.1, "centre_eV": -3.0, "lower_mark_eV": -5.9, "upper_mark_eV": -1.0}, "Ga 4s": {"electrons_per_atom": 0.9, "centre_eV": -7.74, "lower_mark_eV": -10.0, "upper_mark_eV": -4.8}, "Ga 4p": {"electrons_per_atom": 2.0, "centre_eV": -4.35, "lower_mark_eV": -8.5, "upper_mark_eV": -1.3}}, "states_at_the_fermi_level_per_eV_per_atom": 0.58, "mean_states_per_eV_per_atom_in_ranges_from_the_fermi_level": {"−1.5 to 0 eV": 0.99, "−0.3 to 0 eV": 0.8, "0 to 0.3 eV": 0.38, "0 to 1.5 eV": 0.24}, "shares_at_the_fermi_level_percent": {"Ru 4d": 76, "Ir 5d": 10, "Ga 4p": 9, "Ga 4s": 1, "the rest": 3}, "states_at_the_fermi_level_per_eV_per_atom_of_its_element": {"Ru 4d": 1.34, "Ir 5d": 0.34, "Ga 4s": 0.015, "Ga 4p": 0.11}}, "structure": {"cell": {"a": 2.998, "c": 9.051}, "sites": [["Ru", "2g", 0, 0, 0.3336], ["Ir", "1a", 0, 0, 0], ["Ga", "1d", 0.5, 0.5, 0.5], ["Ga", "2h", 0.5, 0.5, 0.1728]], "relaxed_in": "r²SCAN", "starting_structure": "a calculated one from the Alexandria database"}, "ground_state": {"method": "r²SCAN", "program": "our DFT code", "energy_above_hull_meV_per_atom": 20, "magnetic_order": "none"}, "notes_on_the_results": {"notes": ["Within 1.5 eV of the Fermi level the density of states, per eV and atom and averaged over about 0.1 eV, is highest (1.21) at −0.75 eV. It stays above half of that from −2.68 to −0.03 eV, which reaches beyond those 1.5 eV. Within 1.5 eV of the Fermi level it is lowest (0.16) at +0.95 eV."]}, "run_times": {"this_property": ["Our DFT code, r²SCAN single point with density of states (6 atoms, 576 k-points, 3,872-point k-mesh for the density of states): 31 s on 4 vCPUs (AMD EPYC)."]}}